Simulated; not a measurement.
{"formula": "Cs3La2YTe6", "space_group": "C2/m", "property": "effective masses", "method": {"name": "r²SCAN+rVV10 without spin–orbit coupling or phonons, as the bare bands' conductivity masses, averaged over each edge's carriers at 300 K", "program": "The DFT code and BoltzTraP2 26.3.1", "known_error": "In our tests against HSE06 with spin–orbit coupling, r²SCAN's mean masses were 8% off for the electrons of 12 semiconductors and 13% off for the holes of nine, which were mostly too light."}, "notes": ["A carrier's mass is the harmonic mean over directions.", "The distance to the next band is the least at one k-point, among the states within 0.1 eV of the edge.", "Spin–orbit coupling on its heavy atoms can change the masses markedly.", "Coordinates of k are in the reciprocal axes of the conventional cell.", "The remaining notes are on the crystal's structure and ground state.", "The gap in r²SCAN+rVV10 is typically 20 to 30% too narrow, by our tests.", "With spin–orbit coupling a gap in r²SCAN+rVV10 is usually too narrow, so it needn't be nearer the real one than the gap without."], "caution": "Some of these results are doubtful; see the notes after them.", "values": {"electron_mass_mₑ": 0.54, "electron_masses_by_direction_mₑ": {"at 2° from the normal to the ab plane": 0.63, "across that direction": 0.5}, "electron_density_of_states_mass_mₑ": 1.3, "effective_density_of_conduction_states_at_300_K_per_cm3": 3.8e+19, "conduction_bottom_at": "zone-boundary point k = (0, 1, 0)", "distance_to_the_next_conduction_band_eV": 0.24, "hole_mass_mₑ": 0.75, "hole_masses_by_direction_mₑ": {"along a": 0.54, "along b": 0.55, "normal to the ab plane": 3.0}, "hole_density_of_states_mass_mₑ": 1.4, "effective_density_of_valence_states_at_300_K_per_cm3": 4e+19, "valence_top_at": "Γ", "distance_to_the_next_valence_band_eV": 0.0}, "structure": {"cell": {"a": 8.061, "b": 13.962, "c": 9.256, "beta": 106.89}, "sites": [["Cs", "2a", 0, 0, 0], ["Cs", "4g", 0, 0.3296, 0], ["La", "4h", 0, 0.1663, 0.5], ["Y", "2d", 0, 0.5, 0.5], ["Te", "4i", 0.2437, 0, 0.6974], ["Te", "8j", 0.2263, 0.3388, 0.6956]], "relaxed_in": "r²SCAN+rVV10", "starting_structure": "a calculated one from the Alexandria database"}, "ground_state": {"method": "r²SCAN+rVV10", "program": "dft", "energy_above_hull_meV_per_atom": 5, "magnetic_order": "none"}, "notes_on_the_results": {"notes": ["Two bands meet at the valence top, to within 5 meV.", "A check of the slopes at some points suggests that the interpolation makes the holes about 9% too heavy."]}, "run_times": {"this_property": ["r²SCAN+rVV10 single point with band energies, 6 runs (12 atoms, 3×3×3 k-mesh): from 13 s (bands at 33 k-points) to 44 s (bands at 257 k-points) on 16 vCPUs, summing to 2.5 min.", "BoltzTraP2, band interpolation and Boltzmann transport (12 atoms, 6 bands, 743 irreducible k-points): 27 s on 4 vCPUs (AMD EPYC).", "Together these used 42 vCPU-minutes."]}}